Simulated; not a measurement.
{"formula": "Na2AgCrBr6", "space_group": "R3", "property": "effective masses", "method": {"name": "r²SCAN+U+rVV10 without spin–orbit coupling or phonons, as the bare bands' conductivity masses, averaged over each edge's carriers at 300 K", "program": "The DFT code and BoltzTraP2 26.3.1", "known_error": "We have no test on magnets, whose masses depend strongly on the functional and the U."}, "notes": ["A carrier's mass is the harmonic mean over directions.", "The distance to the next band is the least at one k-point, among the states within 0.1 eV of the edge.", "A density-of-states mass is that of one band with both spins which would hold as many carriers.", "The moments are held in their order, which a real crystal may have lost at 300 K. Another order, even of nearly the same energy, can halve or double a heavy mass.", "These masses can depend strongly on the U, and with the same U two codes differed by a quarter in one of our tests. Real carriers in such a crystal may hop as small polarons, which are left out.", "Coordinates of k are in the reciprocal axes of the conventional cell.", "The remaining notes are on the crystal's structure and ground state.", "In our tests on five chlorides and bromides, the gap in r²SCAN with a U was up to 1.5 eV too narrow.", "r²SCAN+U+rVV10 can choose the wrong magnetic order, or give one to a crystal that really has none."], "caution": "The crystal's structure or ground state is in some doubt; see the notes after the results.", "values": {"electron_mass_mₑ": 1.5, "electron_masses_by_direction_mₑ": {"in the ab plane": 1.9, "along c": 1.1}, "electron_density_of_states_mass_mₑ": 2.2, "effective_density_of_conduction_states_at_300_K_per_cm3": 8.1e+19, "conduction_bottom_at": "zone-boundary point k = (0, 0.5, 1)", "distance_to_the_next_conduction_band_of_its_spin_eV": 0.44, "distance_to_the_conduction_bottom_of_the_other_spin_eV": 1.44, "hole_mass_mₑ": 2.0, "hole_masses_by_direction_mₑ": {"in the ab plane": 2.2, "along c": 1.7}, "hole_density_of_states_mass_mₑ": 3.3, "effective_density_of_valence_states_at_300_K_per_cm3": 1.5e+20, "valence_top_at": "zone-boundary point k = (0.5, 0, 0.5)", "distance_to_the_next_valence_band_of_its_spin_eV": 0.11, "distance_to_the_valence_top_of_the_other_spin_eV": 0.06}, "structure": {"cell": {"a": 7.052, "c": 18.358}, "sites": [["Na", "3a", 0, 0, 0], ["Na", "3a", 0, 0, 0.4884], ["Ag", "3a", 0, 0, 0.1963], ["Cr", "3a", 0, 0, 0.6894], ["Br", "9b", 0.0194, 0.3926, 0.4345], ["Br", "9b", 0.0569, 0.6936, 0.2743]], "relaxed_in": "r²SCAN+U+rVV10 (U = 1 eV on Cr)", "starting_structure": "a calculated one from the Alexandria database"}, "ground_state": {"method": "r²SCAN+U+rVV10", "program": "dft", "energy_above_hull_meV_per_atom": 44, "magnetic_order": "ferromagnetic", "kind_of_order_is_decided_in_this_method": false}, "notes_on_the_results": {"notes": ["The remaining notes are on the crystal's structure and ground state.", "The magnetic order is undecided, since the lowest states are too close to rank with confidence. The spins lie 7.1 Å or more apart and hardly couple, so they would be paramagnetic at all but the lowest temperatures.", "The gap depends on the order: in r²SCAN+U+rVV10 and on the same k-points, another state, with opposed spins and no net moment, has a gap that is 0.13 eV wider."]}, "run_times": {"this_property": ["r²SCAN+U+rVV10 single point with band energies, 5 runs (10 atoms, 200 k-points, spin-polarised): from 9 s (bands at 40 k-points) to 31 s (bands at 290 k-points) on 16 vCPUs, summing to 1.8 min.", "BoltzTraP2, band interpolation and Boltzmann transport (10 atoms, 6 bands, 557 irreducible k-points): 4 s on 4 vCPUs (AMD EPYC).", "Together these used 29 vCPU-minutes."]}}